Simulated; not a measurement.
{"formula": "Ba2MgSb2", "space_group": "Cmc2_1", "property": "orbital make-up of the electronic states", "method": {"name": "r²SCAN+rVV10, with Löwdin's projections of the states", "program": "our DFT code", "known_error": "In our tests on 61 crystals, our DFT code and VASP agreed within 0.05 eV on a centre and 1 point on a share nine times in ten, but another choice of orbitals often changes a share by 10 to 60% of itself, and typically moves a centre by 0.1 eV, or by 0.3 for an early metal's d and 0.7 for a metal's p."}, "notes": ["Our DFT code projects the states on free atoms' orbitals, made orthogonal by Löwdin's method, and our own script averages over energy, so counts and shares are approximate.", "A shell's centre is the mean energy of the middle 80% of its filled states, over all its element's atoms, and its marks are the means around their 10% and 90% points. Its count includes its share of the bonds, so a formally empty shell has one too.", "Energies are from the valence-band top, and states are counted down to −17 eV. A shell may have gaps between its marks, so its centre is a mean and needn't be a level. Weight in a distant band can pull a mark far out, and the centre too.", "The shares of the highest filled and the lowest empty state are means over any states that are degenerate with them. Those within 0.3 eV can differ, since a flatter band nearby can outweigh that state.", "The rest of the states lies in shells that aren't named, such as most elements' outer s, or in no orbital, as between the atoms. Most metals' empty p shells aren't projected on, so their neighbours' counts and shares take in part of that weight.", "The empty d shell of Ba is projected on for the shares, and not for the counts.", "The d shell of Ba is wide enough to take in part of the neighbours' states, so its weight in the filled states can be too high.", "These states are calculated without spin–orbit coupling, which would split Ba 5p and Sb 5p.", "The remaining notes are on the crystal's structure and ground state.", "Without spin–orbit coupling, a narrow gap in r²SCAN+rVV10 of a compound of Sb, Te, Hg or Tl can be too wide as well as too narrow.", "With spin–orbit coupling a gap in r²SCAN+rVV10 is usually too narrow, so it needn't be nearer the real one than the gap without."], "structure": {"cell": {"a": 4.901, "b": 18.34, "c": 8.477}, "sites": [["Ba", "4a", 0, 0.0351, 0], ["Ba", "4a", 0, 0.2049, 0.3244], ["Mg", "4a", 0, 0.408, 0.1448], ["Sb", "4a", 0, 0.1673, 0.7211], ["Sb", "4a", 0, 0.4393, 0.7956]], "relaxed_in": "r²SCAN+rVV10", "starting_structure": "a calculated one from the Open Quantum Materials Database"}, "values": {"filled_shells": {"Ba 5p": {"electrons_per_atom": 6.0, "centre_eV": -13.39, "lower_mark_eV": -13.6, "upper_mark_eV": -13.0}, "Sb 5s": {"electrons_per_atom": 1.8, "centre_eV": -8.15, "lower_mark_eV": -8.6, "upper_mark_eV": -7.4}, "Sb 5p": {"electrons_per_atom": 4.9, "centre_eV": -1.26, "lower_mark_eV": -2.7, "upper_mark_eV": -0.6}}, "shares_within_0.3_eV_of_the_valence_band_top_percent": {"Sb 5p": 81, "Ba 5d": 15, "the rest": 4}, "shares_within_0.3_eV_of_the_conduction_band_bottom_percent": {"Ba 5d": 80, "Sb 5p": 7, "Sb 5s": 1, "the rest": 13}, "shares_of_the_highest_filled_state_percent": {"Sb 5p": 85, "Ba 5d": 12, "the rest": 3}, "shares_of_the_lowest_empty_state_percent": {"Ba 5d": 82, "Sb 5p": 5, "Sb 5s": 1, "the rest": 13}}, "ground_state": {"method": "r²SCAN+rVV10", "program": "our DFT code", "energy_above_hull_meV_per_atom": 5, "magnetic_order": "none"}, "notes_on_the_results": {"notes": ["The highest energy at which Ba 5p holds most of the states is −13.04 eV, and the next band begins 4.15 eV above that.", "The remaining notes are on the crystal's structure and ground state.", "The crystal lies 5 meV per atom above another structure of this formula, one built by analogy with a form of Ba₂ZnSb₂, in space group Ibam."]}, "run_times": {"this_property": ["Our DFT code, r²SCAN+rVV10 single point with density of states, 2 runs (10 atoms, 144 k-points, 1,008-point k-mesh for the density of states): 93 to 95 s each on 16 vCPUs (AMD EPYC).", "Of these, the runs added for the analysis of the shells (methods run: r²SCAN+rVV10) used 25 vCPU-minutes.", "Of these, the runs added for the analysis of the band edges (methods run: r²SCAN+rVV10) used 25 vCPU-minutes.", "A calculation may also rest on runs that weren't added for it."]}}